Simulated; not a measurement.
{"material": "Ca₀.₅Pb₀.₅ZrO₃/PbZr₀.₂₅Ti₀.₇₅O₃ on Ca₀.₅Pb₀.₅ZrO₃(001)", "family": "junctions of perovskite oxides", "design": {"substrate": "Ca0.5Pb0.5ZrO3", "face": "001", "first": "Ca0.5Pb0.5ZrO3", "second": "PbZr0.25Ti0.75O3"}, "junction": "Ca₀.₅Pb₀.₅ZrO₃/PbZr₀.₂₅Ti₀.₇₅O₃ on Ca₀.₅Pb₀.₅ZrO₃(001)", "structure": "perovskite", "substrate": "Ca₀.₅Pb₀.₅ZrO₃", "face": "(001)", "method": {"program": "dft", "version": "0.2.0 for most permittivities and relaxations of superlattices", "settings": "PAW at 520 eV. Each layer is relaxed in r²SCAN as a strained bulk crystal. Its band edges are those of a dielectric-dependent hybrid, which is PBE0 with its share of exact exchange set once to the inverse of the layer's electronic permittivity in r²SCAN. r²SCAN adds the shifts from a finer k-mesh and from spin–orbit coupling. The potentials at the atoms of an r²SCAN superlattice line up the two layers, whose middles are held while the interfaces relax, and the barriers are the mean of its two interfaces'."}, "check_against_measurements": {"summary": "The barrier for holes was compared with five measured junctions (Schafranek et al., 2011; Treske et al., 2015; Baniecki et al., 2017; Kim et al., 2019; Hoffmann et al., 2026), which are too few for a verdict. Two of the five are photoemission values that their authors think 0.3 and 0.4 eV too small, and two more junctions were left out since laboratories disagree. Its mean error was 0.58 eV in a value, more than the measured values' mean size of 0.34 eV, and 0.43 eV in a change between two junctions, which beats predicting no change (0.73 eV) only through one of the five. Two barriers calculated as 1.1 eV were measured as 0.16 and 0.30 eV, and one calculated as −0.54 eV as 0.15 eV. HSE06, which hadn't been chosen beforehand, did better on the same five, with 0.37 eV in a value and 0.16 eV in a change. The barrier for electrons did worse than predicting no change, with a mean error of 1.2 eV on six junctions, whose values were derived from valence offsets and gaps, or from tunnelling fits that their authors call underestimates (Kim et al., 2017 and 2019; Cho et al., 2021). Alloys and the gaps are unchecked.", "properties": {"barrier for holes": {"bar": "missed, with too few cases, an error in a change of 0.43 eV, against a bar of 0.35 and 0.73 for predicting no change, and an error in a value of 0.58 eV, against a bar of 0.17", "least_change_taken_as_resolved": "0.75 eV"}}, "failed": {"barrier for electrons": "an error in a change of 0.83 eV, against a bar of 0.13 and 0.27 for predicting no change"}}, "warnings": "An alloy is one small ordered cell, the interfaces are undoped, and the atoms don't vibrate. Whether a layer could be grown, or would relax its strain, separate or take another structure, is untested. Each bulk layer keeps a centre of inversion, so a ferroelectric is calculated unpolarised. The superlattice's free planes can polarise. In five junctions with a titanate, barring their moves in the plane changed the r²SCAN line-up by up to 0.05 eV. Relaxed in the DFT code's r²SCAN, eleven alloys' lattice constants lay from 0.1% below to 0.8% above the interpolated ones, so an alloy's strains can be out by that much. Two B cations in equal amounts are in rock-salt order, whose gap may be far from a random alloy's. The layers share an AO plane at one interface and a BO₂ plane at the other, and the barriers are the mean of the two. Those planes leave no charge even where the cations' valences differ, so any electron gas is left out.", "definitions": "The barrier for electrons is the second layer's conduction edge less the first's, and that for holes is the first's valence edge less the second's. Of the four methods, the last is the result, and the only one that the check against measurements speaks of. The substrate only sets the lattice in the plane. Strain is positive under tension, against a lattice that in an alloy is interpolated linearly between calculated ones.", "barriers_from_the_first_layer_into_the_second_eV": {"r²SCAN": {"electrons": -1.824, "holes": 0.247}, "HSE06": {"electrons": -1.7, "holes": 0.235}, "dielectric-dependent hybrid": {"electrons": -1.901, "holes": -0.013}, "that hybrid with spin–orbit coupling": {"electrons": -1.887, "holes": 0.006}}, "calculated_alignment": "between straddling and staggered, as one barrier is under 0.1 eV", "layers": [{"material": "Ca₀.₅Pb₀.₅ZrO₃", "is_an_ordered_model_of_an_alloy": true, "strains_along_the_cell_vectors_in_the_plane_percent": [0.0, 0.0], "principal_strains_in_the_plane_percent": [0.0, 0.0], "strain_along_the_growth_percent": 0.04, "mean_bonds_A": {"Zr–O": 2.104}, "mean_B_O_B_angles_degrees": {"in the plane": 151.2, "across the plane": 150.3}, "electronic_permittivity_r2scan": 5.03, "share_of_exact_exchange": 0.199, "orbitals_of_the_edges_r2scan": {"valence": {"O 2p": 0.746, "Pb 6s": 0.244, "Pb 6p": 0.006}, "conduction": {"O 2p": 0.012, "Zr 4d": 0.944, "Pb 6p": 0.035}}, "gap_eV": {"r²SCAN": 3.332, "HSE06": 4.079, "dielectric-dependent hybrid": 4.401, "that hybrid with spin–orbit coupling": 4.344}, "structure_before_relaxing_A": {"symbols": ["O", "O", "O", "O", "O", "O", "O", "O", "O", "O", "O", "O", "Zr", "Zr", "Zr", "Zr", "Ca", "Pb", "Ca", "Pb"], "cell": [[5.758, 0.0, 0.0], [0.0, 5.758, 0.0], [0.0, 0.0, 8.144]], "positions": [[1.29555, 1.58345, -0.203576], [4.17455, 1.29555, 0.203576], [1.58345, 4.46245, -0.203576], [4.46245, 4.17455, 0.203576], [0.287934, 0.0, 2.036], [2.591066, 2.879, 2.036], [1.29555, 1.58345, 4.275576], [4.17455, 1.29555, 3.868424], [1.58345, 4.46245, 4.275576], [4.46245, 4.17455, 3.868424], [-0.287934, 0.0, 6.108], [3.166934, 2.879, 6.108], [0.0, 0.0, 0.0], [2.879, 2.879, 0.0], [0.0, 0.0, 4.072], [2.879, 2.879, 4.072], [2.879, 0.0, 2.036], [0.0, 2.879, 2.036], [2.879, 0.0, 6.108], [0.0, 2.879, 6.108]]}, "structure_after_relaxing_A": {"symbols": ["O", "O", "O", "O", "O", "O", "O", "O", "O", "O", "O", "O", "Zr", "Zr", "Zr", "Zr", "Ca", "Pb", "Ca", "Pb"], "cell": [[5.758, 0.0, 0.0], [0.0, 5.758, 0.0], [0.0, 0.0, 8.146862]], "positions": [[1.225918, 1.652023, 7.784355], [4.039488, 1.165389, 0.418962], [1.718512, 4.592611, 7.727899], [4.532082, 4.105977, 0.362507], [0.569071, 0.016708, 2.036715], [2.431291, 3.127254, 2.036715], [1.225918, 1.652023, 4.435938], [4.039488, 1.165389, 3.654469], [1.718512, 4.592611, 4.492393], [4.532082, 4.105977, 3.710924], [5.188929, -0.016708, 6.110146], [3.326709, 2.630746, 6.110146], [-0.0, -0.0, -0.0], [2.879, 2.879, -0.0], [-0.0, -0.0, 4.073431], [2.879, 2.879, 4.073431], [2.927114, -0.226347, 2.036715], [-0.061565, 2.748565, 2.036715], [2.830886, 0.226347, 6.110146], [0.061565, 3.009435, 6.110146]]}}, {"material": "PbZr₀.₂₅Ti₀.₇₅O₃", "is_an_ordered_model_of_an_alloy": true, "strains_along_the_cell_vectors_in_the_plane_percent": [2.18, 2.18], "principal_strains_in_the_plane_percent": [2.18, 2.18], "strain_along_the_growth_percent": -1.67, "mean_bonds_A": {"Zr–O": 2.096, "Ti–O": 1.999}, "mean_B_O_B_angles_degrees": {"in the plane": 168.1, "across the plane": 165.2}, "electronic_permittivity_r2scan": 7.11, "share_of_exact_exchange": 0.141, "orbitals_of_the_edges_r2scan": {"valence": {"O 2p": 0.756, "Pb 6s": 0.24}, "conduction": {"O 2p": 0.005, "Ti 3d": 0.991}}, "gap_eV": {"r²SCAN": 1.754, "HSE06": 2.614, "dielectric-dependent hybrid": 2.487, "that hybrid with spin–orbit coupling": 2.463}, "structure_before_relaxing_A": {"symbols": ["O", "O", "O", "O", "O", "O", "O", "O", "O", "O", "O", "O", "Zr", "Ti", "Ti", "Ti", "Pb", "Pb", "Pb", "Pb"], "cell": [[5.758, 0.0, 0.0], [0.0, 5.758, 0.0], [0.0, 0.0, 7.866421]], "positions": [[1.29555, 1.58345, -0.196663], [4.17455, 1.29555, 0.196663], [1.58345, 4.46245, -0.196663], [4.46245, 4.17455, 0.196663], [0.287897, 0.0, 1.966605], [2.591103, 2.879, 1.966605], [1.29555, 1.58345, 4.129873], [4.17455, 1.29555, 3.736548], [1.58345, 4.46245, 4.129873], [4.46245, 4.17455, 3.736548], [-0.287897, 0.0, 5.899816], [3.166897, 2.879, 5.899816], [0.0, 0.0, 0.0], [2.879, 2.879, 0.0], [0.0, 0.0, 3.93321], [2.879, 2.879, 3.93321], [2.879, 0.0, 1.966605], [0.0, 2.879, 1.966605], [2.879, 0.0, 5.899816], [0.0, 2.879, 5.899816]]}, "structure_after_relaxing_A": {"symbols": ["O", "O", "O", "O", "O", "O", "O", "O", "O", "O", "O", "O", "Zr", "Ti", "Ti", "Ti", "Pb", "Pb", "Pb", "Pb"], "cell": [[5.758, 0.0, 0.0], [0.0, 5.758, 0.0], [-0.025954, -0.000387, 7.835599]], "positions": [[1.461438, 1.485051, 7.615657], [4.267234, 1.482042, 0.219899], [1.464812, 4.275571, 7.6157], [4.270608, 4.272563, 0.219942], [0.26407, -0.000173, 2.043431], [2.635347, 2.879444, 1.985836], [1.426877, 1.441638, 4.120623], [4.304297, 1.440807, 3.714889], [1.427748, 4.316806, 4.120709], [4.305169, 4.315976, 3.714976], [5.467976, -0.000214, 5.792168], [3.096699, 2.878169, 5.849763], [0.0, 0.0, 0.0], [2.879, 2.879, 0.0], [-0.012977, -0.000193, 3.917799], [2.866023, 2.878807, 3.917799], [2.914585, -0.001245, 2.013592], [-0.117336, 2.87856, 2.016539], [2.817461, 0.000858, 5.822007], [0.091382, 2.879053, 5.81906]]}}], "superlattice": {"thicknesses_A": {"Ca₀.₅Pb₀.₅ZrO₃": 22.4, "PbZr₀.₂₅Ti₀.₇₅O₃": 25.5}, "atoms_held": [1, 3, 6, 8, 11, 14, 17, 20, 23, 26, 29, 31, 34, 36, 39, 42, 45, 48, 51, 53, 56, 59, 63, 66, 70, 73, 76, 79, 82, 85, 89, 92, 95, 98, 102, 105, 108, 111, 115, 118], "structure_before_relaxing_A": {"symbols": ["O", "O", "O", "O", "O", "O", "O", "O", "O", "O", "O", "O", "O", "O", "O", "O", "O", "O", "O", "O", "O", "O", "O", "O", "O", "O", "O", "O", "O", "O", "O", "O", "O", "Zr", "Zr", "Zr", "Zr", "Zr", "Zr", "Zr", "Zr", "Zr", "Zr", "Zr", "Ca", "Ca", "Ca", "Pb", "Pb", "Pb", "Ca", "Ca", "Pb", "Pb", "Pb", "O", "O", "O", "O", "O", "O", "O", "O", "O", "O", "O", "O", "O", "O", "O", "O", "O", "O", "O", "O", "O", "O", "O", "O", "O", "O", "O", "O", "O", "O", "O", "O", "O", "O", "O", "O", "O", "O", "O", "Zr", "Zr", "Zr", "Ti", "Ti", "Ti", "Ti", "Ti", "Ti", "Ti", "Ti", "Ti", "Ti", "Pb", "Pb", "Pb", "Pb", "Pb", "Pb", "Pb", "Pb", "Pb", "Pb", "Pb", "Pb", "Pb"], "cell": [[5.758, 0.0, 0.0], [0.0, 5.758, 0.0], [-0.084351, -0.001258, 47.869567]], "positions": [[1.141568, 1.650765, 47.507061], [1.225918, 1.652023, 7.784355], [1.225918, 1.652023, 15.931217], [4.039488, 1.165389, 8.565824], [4.039488, 1.165389, 16.712686], [1.634161, 4.591353, 47.450605], [1.718512, 4.592611, 7.727899], [1.718512, 4.592611, 15.874761], [4.532082, 4.105977, 8.509369], [4.532082, 4.105977, 16.656231], [0.569071, 0.016708, 2.036715], [0.569071, 0.016708, 10.183577], [0.569071, 0.016708, 18.330439], [2.431291, 3.127254, 2.036715], [2.431291, 3.127254, 10.183577], [2.431291, 3.127254, 18.330439], [1.225918, 1.652023, 4.435938], [1.225918, 1.652023, 12.5828], [1.225918, 1.652023, 20.729662], [4.039488, 1.165389, 3.654469], [4.039488, 1.165389, 11.801331], [4.039488, 1.165389, 19.948193], [1.718512, 4.592611, 4.492393], [1.718512, 4.592611, 12.639255], [1.718512, 4.592611, 20.786117], [4.532082, 4.105977, 3.710924], [4.532082, 4.105977, 11.857786], [4.532082, 4.105977, 20.004648], [5.188929, 5.741292, 6.110146], [5.188929, 5.741292, 14.257008], [3.326709, 2.630746, 6.110146], [3.326709, 2.630746, 14.257008], [3.326709, 2.630746, 22.40387], [0.0, 0.0, 0.0], [0.0, 0.0, 8.146862], [0.0, 0.0, 16.293724], [2.879, 2.879, 8.146862], [2.879, 2.879, 16.293724], [0.0, 0.0, 4.073431], [0.0, 0.0, 12.220293], [0.0, 0.0, 20.367155], [2.879, 2.879, 4.073431], [2.879, 2.879, 12.220293], [2.879, 2.879, 20.367155], [2.927114, 5.531653, 2.036715], [2.927114, 5.531653, 10.183577], [2.927114, 5.531653, 18.330439], [5.696435, 2.748565, 2.036715], [5.696435, 2.748565, 10.183577], [5.696435, 2.748565, 18.330439], [2.830886, 0.226347, 6.110146], [2.830886, 0.226347, 14.257008], [0.061565, 3.009435, 6.110146], [0.061565, 3.009435, 14.257008], [0.061565, 3.009435, 22.40387], [1.480904, 1.485341, 24.142828], [1.45495, 1.484954, 31.978427], [1.428996, 1.484567, 39.814026], [4.260746, 1.481945, 24.582669], [4.234792, 1.481558, 32.418268], [4.208838, 1.481171, 40.253867], [4.267234, 1.482042, 0.219899], [1.484278, 4.275861, 24.142871], [1.458324, 4.275474, 31.97847], [1.43237, 4.275087, 39.814069], [4.26412, 4.272466, 24.582712], [4.238166, 4.272079, 32.418311], [4.212212, 4.271692, 40.25391], [4.270608, 4.272563, 0.219942], [0.257582, -0.00027, 26.406201], [0.231628, -0.000657, 34.2418], [0.205674, -0.001044, 42.077399], [2.628859, 2.879347, 26.348606], [2.602905, 2.87896, 34.184205], [2.576951, 2.878573, 42.019804], [1.420389, 1.441541, 28.483393], [1.394435, 1.441154, 36.318992], [1.368481, 1.440767, 44.154591], [4.297809, 1.44071, 28.077659], [4.271855, 1.440323, 35.913258], [4.245901, 1.439936, 43.748857], [1.42126, 4.316709, 28.483479], [1.395306, 4.316322, 36.319078], [1.369352, 4.315935, 44.154677], [4.298681, 4.315879, 28.077746], [4.272727, 4.315492, 35.913345], [4.246773, 4.315105, 43.748944], [5.487442, 7.6e-05, 22.319339], [5.461488, -0.000311, 30.154938], [5.435534, -0.000698, 37.990537], [5.40958, -0.001085, 45.826136], [3.090211, 2.878072, 30.212533], [3.064257, 2.877685, 38.048132], [3.038303, 2.877298, 45.883731], [-0.006488, -9.7e-05, 24.36277], [-0.032442, -0.000484, 32.198369], [-0.058396, -0.000871, 40.033968], [2.872512, 2.878903, 24.36277], [2.846558, 2.878516, 32.198369], [2.820604, 2.878129, 40.033968], [2.879, 2.879, 0.0], [-0.019465, -0.00029, 28.280569], [-0.045419, -0.000677, 36.116168], [-0.071373, -0.001064, 43.951767], [2.859535, 2.87871, 28.280569], [2.833581, 2.878323, 36.116168], [2.807627, 2.877936, 43.951767], [2.908097, 5.756658, 26.376362], [2.882143, 5.756271, 34.211961], [2.856189, 5.755884, 42.04756], [5.634176, 2.878463, 26.379309], [5.608222, 2.878076, 34.214908], [5.582268, 2.877689, 42.050507], [2.836927, 0.001148, 22.349178], [2.810973, 0.000761, 30.184777], [2.785019, 0.000374, 38.020376], [2.759065, -1.3e-05, 45.855975], [0.084894, 2.878956, 30.18183], [0.05894, 2.878569, 38.017429], [0.032986, 2.878182, 45.853028]]}, "structure_after_relaxing_A": {"symbols": ["O", "O", "O", "O", "O", "O", "O", "O", "O", "O", "O", "O", "O", "O", "O", "O", "O", "O", "O", "O", "O", "O", "O", "O", "O", "O", "O", "O", "O", "O", "O", "O", "O", "Zr", "Zr", "Zr", "Zr", "Zr", "Zr", "Zr", "Zr", "Zr", "Zr", "Zr", "Ca", "Ca", "Ca", "Pb", "Pb", "Pb", "Ca", "Ca", "Pb", "Pb", "Pb", "O", "O", "O", "O", "O", "O", "O", "O", "O", "O", "O", "O", "O", "O", "O", "O", "O", "O", "O", "O", "O", "O", "O", "O", "O", "O", "O", "O", "O", "O", "O", "O", "O", "O", "O", "O", "O", "O", "O", "Zr", "Zr", "Zr", "Ti", "Ti", "Ti", "Ti", "Ti", "Ti", "Ti", "Ti", "Ti", "Ti", "Pb", "Pb", "Pb", "Pb", "Pb", "Pb", "Pb", "Pb", "Pb", "Pb", "Pb", "Pb", "Pb"], "cell": [[5.758, 0.0, 0.0], [0.0, 5.758, 0.0], [-0.084351, -0.001258, 47.869567]], "positions": [[1.273536, 1.67353, 47.736366], [1.225918, 1.652023, 7.784355], [1.219834, 1.653774, 15.904345], [4.039488, 1.165389, 8.565824], [4.035509, 1.162344, 16.695036], [1.555785, 4.468937, 47.745019], [1.718512, 4.592611, 7.727899], [1.70761, 4.584664, 15.865557], [4.532082, 4.105977, 8.509369], [4.507486, 4.125659, 16.642927], [0.537628, 0.09769, 2.074817], [0.569071, 0.016708, 10.183577], [0.581799, 0.070149, 18.279957], [2.52514, 3.051997, 1.984965], [2.431291, 3.127254, 10.183577], [2.441957, 3.103213, 18.309154], [1.225177, 1.636202, 4.459785], [1.225918, 1.652023, 12.5828], [1.129913, 1.749275, 20.555434], [4.035367, 1.155989, 3.62264], [4.039488, 1.165389, 11.801331], [4.055907, 1.182263, 19.893452], [1.70624, 4.574047, 4.446569], [1.718512, 4.592611, 12.639255], [1.708473, 4.58979, 20.573088], [4.521605, 4.096876, 3.7303], [4.532082, 4.105977, 11.857786], [4.488691, 4.140014, 20.02497], [5.17375, 5.760972, 6.117066], [5.188929, 5.741292, 14.257008], [3.322704, 2.622335, 6.099223], [3.326709, 2.630746, 14.257008], [3.112734, 2.982802, 22.439808], [0.026863, -0.078737, 0.090122], [-0.0, -0.0, 8.146862], [-0.008475, -0.005792, 16.261252], [2.879, 2.879, 8.146862], [2.884842, 2.86993, 16.279434], [-0.028614, -0.009043, 4.097664], [0.0, 0.0, 12.220293], [0.025682, -0.044575, 20.267655], [2.876367, 2.86267, 4.063721], [2.879, 2.879, 12.220293], [2.875025, 2.797102, 20.319034], [2.891068, 5.48908, 1.972402], [2.927114, 5.531653, 10.183577], [2.928067, 5.48513, 18.306877], [5.663336, 2.722752, 1.973005], [5.696435, 2.748565, 10.183577], [5.720804, 2.711319, 18.328675], [2.809548, 0.219944, 6.096896], [2.830886, 0.226347, 14.257008], [0.057036, 2.98765, 6.101214], [0.061565, 3.009435, 14.257008], [0.069873, 2.679711, 22.472929], [1.425359, 1.593911, 24.24365], [1.45495, 1.484954, 31.978427], [1.384452, 1.568541, 39.866207], [4.291163, 1.562071, 24.564058], [4.234792, 1.481558, 32.418268], [4.215106, 1.531238, 40.175196], [4.136504, 1.398514, 0.375839], [1.516641, 4.37689, 24.229686], [1.458324, 4.275474, 31.97847], [1.440596, 4.344805, 39.839815], [4.223275, 4.352745, 24.554916], [4.238166, 4.272079, 32.418311], [4.17637, 4.335015, 40.202431], [4.356737, 4.259948, 0.336835], [0.186324, 0.193473, 26.427052], [0.231628, -0.000657, 34.2418], [0.121837, 0.179335, 42.101411], [2.658393, 3.017609, 26.373681], [2.602905, 2.87896, 34.184205], [2.609476, 3.017891, 42.036516], [1.435179, 1.575483, 28.449954], [1.394435, 1.441154, 36.318992], [1.370795, 1.605645, 44.102214], [4.300954, 1.533378, 28.154263], [4.271855, 1.440323, 35.913258], [4.262998, 1.550385, 43.860106], [1.401949, 4.43277, 28.442954], [1.395306, 4.316322, 36.319078], [1.368119, 4.455055, 44.11859], [4.297075, 4.403599, 28.153859], [4.272727, 4.315492, 35.913345], [4.263821, 4.419258, 43.850998], [5.494025, 0.193903, 22.352397], [5.508886, 0.155579, 30.156196], [5.435534, -0.000698, 37.990537], [5.519709, 0.194979, 45.883119], [3.076594, 3.00169, 30.230509], [3.064257, 2.877685, 38.048132], [3.012769, 3.01809, 45.933054], [-0.022941, -0.085488, 24.376222], [-0.032442, -0.000484, 32.198369], [-0.053083, -0.054386, 40.040124], [2.916547, 2.769609, 24.390458], [2.846558, 2.878516, 32.198369], [2.891285, 2.808727, 40.012856], [2.8439, 2.778846, 0.110007], [-0.044111, -0.182278, 28.29507], [-0.045419, -0.000677, 36.116168], [-0.07165, -0.163952, 43.992968], [2.913646, 2.689045, 28.30558], [2.833581, 2.878323, 36.116168], [2.874442, 2.697271, 43.997966], [2.853446, 5.417487, 26.375702], [2.882143, 5.756271, 34.211961], [2.849386, 5.410097, 42.037685], [5.837118, 2.607796, 26.417582], [5.608222, 2.878076, 34.214908], [5.849913, 2.62036, 42.065788], [2.859096, -0.285569, 22.454725], [2.822973, -0.27101, 30.204611], [2.785019, 0.000374, 38.020376], [2.799381, -0.337087, 45.912055], [0.073451, 2.665393, 30.203972], [0.05894, 2.878569, 38.017429], [0.000726, 2.629115, 45.84679]]}}, "run_times": ["r²SCAN relaxation of a strained layer in the DFT code, 4 runs (20 atoms): 31 to 120 s each on 16 vCPUs (AMD EPYC, Intel Xeon).", "r²SCAN bands and permittivity of a strained layer in the DFT code, 2 runs (20 atoms): 121 to 157 s each on 16 vCPUs (Intel Xeon).", "r²SCAN, HSE06, dielectric-dependent hybrid and spin–orbit levels of a strained layer in the DFT code, 2 runs (20 atoms): 275 to 500 s each on 16 vCPUs (Intel Xeon).", "r²SCAN relaxation of the superlattice (120 atoms): 315 s on 16 vCPUs (AMD EPYC)."]}